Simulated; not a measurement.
{"formula": "LuMnO3", "space_group": "P6_3cm", "property": "the thermal expansion, the Grüneisen parameter, and the volume and bulk modulus when warm", "method": {"name": "quasi-harmonic phonons, starting from the crystal as relaxed in r²SCAN+U (U = 1.7 eV on Mn)", "program": "The DFT code; the learned potential PET-OMat", "settings": {"functional": "r2SCAN+U", "axes": false}, "run_in": "r²SCAN+U", "by_quantity": ["bulk modulus: r²SCAN+U, Reuss's bound at 300 K", "Grüneisen parameter: r²SCAN+U, quasi-harmonic to first order, at 300 K", "heat capacity: r²SCAN+U, quasi-harmonic to first order, at constant pressure, with the electrons' part, if any, at 300 K", "linear thermal expansion: r²SCAN+U, quasi-harmonic to first order, at 300 K; a mean over directions", "mean linear thermal expansion: r²SCAN+U, quasi-harmonic to first order; a mean over directions"], "in_general": "Phonons at a few wavevectors are calculated with the crystal pulled and pushed, after relaxing it in the chosen functional. Grüneisen's relation gives the expansion, at the volume of 0 K. Further anharmonicity and magnetic disorder are left out. For 50 simple crystals at 300 K, PBEsol and r²SCAN were typically 5–10% off measurement, and one time in ten a quarter off (Adachi, 2009; Corruccini and Gniewek, 1961; others). The DFT code gives the forces and stresses. Our own scripts take the compliance and the phonons by finite differences, and sum over the modes. Learned potentials, on structures that they relaxed, usually guide the choice of wavevectors and swelling.", "caveats": ["Learned potentials only chose its wavevectors and screened its stability.", "This first-order formula was chosen here over the full quasi-harmonic one because it matched measured expansions better, and this crystal may have been among those compared."]}, "structure": {"cell": {"a": 6.03, "c": 11.391}, "sites": [["Lu", "2a", 0, 0, 0], ["Lu", "4b", "1/3", "2/3", 0.0462], ["Mn", "6c", 0.3335, 0, 0.2762], ["O", "2a", 0, 0, 0.3022], ["O", "4b", "1/3", "2/3", 0.2541], ["O", "6c", 0.304, 0, 0.1117], ["O", "6c", 0.3624, 0, 0.4403]], "relaxed_in": "r²SCAN+U (U = 1.7 eV on Mn)", "starting_structure": "a measured one from the Crystallography Open Database"}, "values": {"mean_linear_thermal_expansion_at_300_K_by_r²SCAN+U_in_10⁻⁶/K": 7.2, "mean_linear_thermal_expansion_from_300_to_1000_K_by_r²SCAN+U_in_10⁻⁶/K": 8.6, "mean_Grüneisen_parameter_at_300_K_by_r²SCAN+U": 1.35, "thermal_pressure_coefficient_at_300_K_by_r²SCAN+U_in_MPa/K": 3.62, "Reuss_bulk_modulus_at_300_K_by_r²SCAN+U_in_GPa": "165.8 (and 172.2 at 0 K without vibrations)", "heat_capacity_at_constant_pressure_at_300_K_by_r²SCAN+U_in_J/(K·mol_of_atoms)": 19.7, "volume_at_300_K_with_vibrations_by_r²SCAN+U_in_Å³_per_atom": "12.08 (and 11.96 without them)", "mean_linear_thermal_expansion_at_300_K_in_the_full_quasi-harmonic_approximation_by_r²SCAN+U_in_10⁻⁶/K": 7.4, "share_of_the_positive_part_of_the_expansion_at_300_K_that_modes_with_a_negative_Grüneisen_parameter_cancel_by_r²SCAN+U_in_%": 0}, "notes_on_the_results": {"notes": ["Thermal expansion, quasi-harmonic to first order, in the DFT code with r²SCAN+U. The phonons are frozen waves at one special wavevector, in a supercell of 60 atoms, with the crystal pulled and pushed by up to 0.8%. The wavevectors were chosen by the learned potential PET-OMat, which gives 7.5 × 10⁻⁶/K for the mean coefficient, on a structure that the potential relaxed and DFT didn't. In our tests on smaller cells such a set typically missed a denser one's mean coefficient by 1%, and one time in ten by 4%.", "At 300 K the mean linear coefficient is 7.2 × 10⁻⁶/K. The mean coefficient is 2.5 at 100 K, 5.6 at 200 K, 8.0 at 400 K, 8.4 at 500 K, 8.8 at 700 K, 9.0 at 1000 K and 9.1 at 1300 K, and averages 8.6 from 300 to 1000 K. The modes and the stiffness are kept as at 0 K, so a real crystal's coefficient usually rises further when hot.", "At 300 K the coefficient is the mean Grüneisen parameter, 1.35, times the heat capacity, 2.69 J/(K cm³), over three times the bulk modulus, 167.9 GPa by Reuss's bound, all at the volume that zero-point motion gives at 0 K. The first two multiply to the thermal pressure coefficient, by which the pressure rises at fixed volume: 3.62 MPa/K. The full quasi-harmonic approximation, which lets the crystal soften as it swells and here, as a simplification, takes each frequency as a straight line in the strain, gives 7.4 × 10⁻⁶/K, and in insulators tends to overshoot.", "The lowest third of the modes, at 146 cm⁻¹ on average and with 56% of their kinetic energy on Lu, have a Grüneisen parameter of 1.11, and add 2.4 × 10⁻⁶/K to the mean coefficient. For the middle third (345 cm⁻¹, 77% on O) those are 1.68 and 3.0, and for the highest (536 cm⁻¹, 92% on O) 1.29 and 1.7. In our test, a finer set of wavevectors typically moved such a parameter by under 0.1, but by up to 0.4, and a frequency by up to 6%. No mode at these wavevectors has a negative Grüneisen parameter.", "Zero-point motion changes the static crystal's volume by +0.70%, and warming to 300 K by a further +0.35%, which makes 12.08 Å³ per atom. That takes the bulk modulus from the static crystal's 172.2 GPa to 165.8. The heat capacity at 300 K is 19.5 J/(K·mol of atoms) at constant volume, and 19.7 at constant pressure.", "The calculated modes' frequencies follow, in cm⁻¹ at the volume of 0 K, with each one's Grüneisen parameter under an even pressure in brackets. At L: 2 × 88 (0.87), 2 × 90 (0.79), 2 × 93 (0.27), 2 × 98 (0.69), 2 × 104 (0.42), 2 × 106 (1.16), 2 × 143 (1.31), 2 × 150 (1.29), 2 × 150 (1.45), 2 × 154 (1.27), 2 × 160 (1.19), 2 × 180 (1.32), 2 × 217 (1.79), 2 × 220 (1.63), 2 × 241 (1.27), 2 × 242 (1.73), 2 × 259 (1.41), 2 × 278 (1.22), 2 × 315 (1.93), 2 × 320 (2.01), 2 × 337 (2.17), 2 × 343 (1.54), 2 × 352 (2.18), 2 × 353 (1.98), 2 × 366 (1.65), 2 × 377 (1.90), 2 × 380 (1.55), 2 × 412 (1.18), 2 × 417 (1.16), 2 × 424 (1.51), 2 × 432 (1.50), 2 × 439 (1.15), 2 × 454 (1.36), 2 × 456 (1.54), 2 × 463 (1.21), 2 × 476 (1.49), 2 × 495 (1.22), 2 × 500 (1.19), 2 × 521 (1.16), 2 × 606 (1.22), 2 × 617 (1.25), 2 × 618 (1.27), 2 × 639 (1.24), 2 × 660 (1.17), 2 × 662 (1.16).", "In DFT the crystal is stable at the wavevectors that were calculated, near the volume that zero-point motion gives it, and hasn't been tested elsewhere. It is stable throughout the zone in the learned potential PET-OMat, on a structure that the potential relaxed and DFT didn't. Left out are defects, melting and other changes of phase, and any anharmonicity beyond the modes' shift with strain. The spins keep their order at 0 K, so what its loss does to the volume, which makes Invar and other magnets shrink, is left out too."], "on_the_method": {"caveats": ["The wavevectors were chosen by the learned potential PET-OMat, which gives 7.5 × 10⁻⁶/K for the mean coefficient, on a structure that the potential relaxed and DFT didn't. In our tests on smaller cells such a set typically missed a denser one's mean coefficient by 1%, and one time in ten by 4%.", "For the middle third (345 cm⁻¹, 77% on O) those are 1.68 and 3.0, and for the highest (536 cm⁻¹, 92% on O) 1.29 and 1.7. In our test, a finer set of wavevectors typically moved such a parameter by under 0.1, but by up to 0.4, and a frequency by up to 6%.", "Its ground state is ferrimagnetic by opposed spins, unequal in size or number, on sites that are all alike in the starting structure."]}}, "run_times": {"this_calculation": ["The learned potential PET-OMat, relaxation, and quasi-harmonic phonons in supercells (30-atom unit cell): 3.6 min on 4 vCPUs (AMD EPYC).", "r²SCAN+U single point, 108 runs (spin-polarised): from 23 s (30 atoms, 75 k-points) to 7.1 min (60 atoms, 45 k-points) on 16 vCPUs, summing to 4.0 h.", "Together these used 65 vCPU-hours."]}}